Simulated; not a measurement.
{"title": "N in place of P, by its depth in GaP(110)", "sort": "surface segregation", "process": "epitaxy on GaP from the vapour, or its doping, pretreatment or contamination", "equation": "N (deep) + P (shallow) → N (shallow) + P (deep)", "surface": "GaP(110): unreconstructed, and the face of cleavage rather than the usual one of growth. It is clean.", "series": [{"series": "surface segregation, as the dopant changes (its sublattice: anion sites; crystal: GaP; face: (110); cover: none)", "what_changes": "the dopant", "here": "N"}, {"series": "surface segregation, as the crystal changes (dopant: N; its sublattice: anion sites; face: (110); cover: none)", "what_changes": "the crystal", "here": "GaP"}], "method": {"slab": "The slab has 9 atomic layers, and was built at the bulk's r²SCAN+rVV10 lattice constants. Its lowest layer is held, as is the underside's ending of H. The top's reconstruction and cover were chosen, and weren't tested against others. The dopant was relaxed from the lattice's sites. No other form, such as an interstitial, was searched for. For this record DFT relaxed all but the 24 held atoms of the slab's 120 (Ga₅₄P₅₃NH₁₂), in a periodic cell of 11.53 by 10.87 Å at 90° (1.25 nm²) that is 30 Å high.", "dft": "Plane-wave PAW DFT in our DFT code, with a cutoff of 510 eV (around which the plane waves fade out), a 2×2 mesh of k-points shifted from Γ by 0.5 and 0.5 of a step, Gaussian smearing of 0.02 eV and a dipole correction. Structures were converged on r²SCAN+rVV10's own forces, to 0.03 eV/Å unless a doubt says otherwise, by our optimiser, in which a learned potential only chooses the next point. Each energy is then a single point with a search for lower electronic states, magnetic ones included. The values in HSE06-D3(BJ), rev-vdW-DF2, RPBE and ωB97M-V are such single points on r²SCAN+rVV10's structures, and not those methods' own minima or saddles. RPBE has no dispersion term, so can put a state that dispersion binds, as it does a large adsorbed molecule, far too high.", "search": "Each slab was relaxed by DFT from the built lattice, with no search for rebuilt forms, so a lower form may exist."}, "known_errors": ["This sort of step missed our check against measurements. Against 6 measured segregation enthalpies on Si(001) and Ge(001), r²SCAN+rVV10 was off by 0.29 eV on average (53% of their mean size), and too low in 4. On the same structures the error was 0.30 eV (53%) in HSE06-D3(BJ), 0.26 eV (47%) in rev-vdW-DF2, 0.28 eV (51%) in RPBE. Of 9 differences over 0.3 eV between those cases, r²SCAN+rVV10 had the right sign in 8, and was off by 0.39 eV (72%) on average. The references are all one laboratory's, from growth that may not have reached equilibrium, and no compound was checked.", "On our structures, mostly of non-metals, VASP's single points repeated 133 of r²SCAN+rVV10's barriers to 0.008 eV on average (1% of their mean size), and 159 reaction energies to 0.012 eV (1%). A finer k-mesh moved such values by under 0.01 eV on average (under 1%), and by 0.17 eV at most.", "Segregation energies can depend more on the k-mesh than that average, where the dopant gives a carrier. A dopant can also give its carrier to the surface's own states, and its energy then needn't have levelled off by the deep reference's layer.", "Energies are electronic ones, extrapolated to no smearing, with no zero-point, thermal or entropy terms and no spin–orbit coupling. They hold for this slab and coverage, and the slab's size wasn't varied for this case."], "values": [{"quantity": "segregation energy to the top atomic layer", "definition": "The neutral slab's energy with the N atom there, less that with it in the sixth atomic layer, so it's negative where the shallower site is favoured. There is one N atom to 125 Å² of the face, so neither state is the dilute bulk's.", "eV": {"r²SCAN+rVV10": -0.25, "HSE06-D3(BJ)": -0.35, "rev-vdW-DF2": -0.13, "RPBE": -0.14, "ωB97M-V": -0.2}, "agreement": "The slab's 4 methods with dispersion agree on the sign, and span 0.22 eV, or 88% of r²SCAN+rVV10's value. RPBE, without dispersion, has the same sign as r²SCAN+rVV10."}, {"quantity": "segregation energy to the second atomic layer", "definition": "As for the value before, at this site.", "eV": {"r²SCAN+rVV10": -0.28, "HSE06-D3(BJ)": -0.31, "rev-vdW-DF2": -0.24, "RPBE": -0.24, "ωB97M-V": -0.3}, "agreement": "The slab's 4 methods with dispersion agree on the sign, and span 0.07 eV, or 25% of r²SCAN+rVV10's value. RPBE, without dispersion, has the same sign as r²SCAN+rVV10."}, {"quantity": "segregation energy to the third atomic layer", "definition": "As for the value before, at this site.", "eV": {"r²SCAN+rVV10": 0.07, "HSE06-D3(BJ)": 0.07, "rev-vdW-DF2": 0.08, "RPBE": 0.09, "ωB97M-V": 0.09}, "agreement": "The slab's 4 methods with dispersion agree on the sign, and span 0.02 eV. RPBE, without dispersion, has the same sign as r²SCAN+rVV10."}, {"quantity": "segregation energy to the fourth atomic layer", "definition": "As for the value before, at this site.", "eV": {"r²SCAN+rVV10": -0.03, "HSE06-D3(BJ)": -0.03, "rev-vdW-DF2": -0.03, "RPBE": -0.03, "ωB97M-V": -0.03}, "agreement": "The slab's 4 methods with dispersion agree on the sign, and span 0.00 eV."}], "states": {"about": "All of these are r²SCAN+rVV10's, unless a key names another method. An atom's number is its place in the cell, and a bonded neighbour is any atom within about 1.3 times the sum of the covalent radii, which at a saddle can be a mere contact. A slab's gap and edges are those of the whole thin slab at its k-points, surface states and underside included, so they aren't the material's own. Those points omit Γ, so they can overstate even the slab's gap, and serve only to compare states. The dipole is the whole cell's, and is positive where its positive end is on top.", "each": [{"state": "N in the top atomic layer", "formula": "Ga₅₄P₅₃NH₁₂", "forms_relaxed_by_dft": 1, "bonded_neighbours_Å": {"N2": "Ga5 1.89, Ga4 1.89, Ga14 1.93"}, "bader_charges_e": {"N2": -1.54}, "gap_eV": {"r²SCAN+rVV10": 1.76, "HSE06-D3(BJ)": 2.22}, "band_edges_from_the_vacuum_eV": {"r²SCAN+rVV10": {"highest_filled": -5.57, "lowest_empty": -3.81}, "HSE06-D3(BJ)": {"highest_filled": -5.79, "lowest_empty": -3.57}}, "dipole_e_Å": -0.18, "positions_Å": "N2 3.84 1.36 22.17; Ga4 2.13 2.16 22.14; Ga5 5.56 2.16 22.14; Ga14 3.84 0.00 20.80"}, {"state": "N in the second atomic layer", "formula": "Ga₅₄P₅₃NH₁₂", "forms_relaxed_by_dft": 1, "bonded_neighbours_Å": {"N17": "Ga5 1.96, Ga21 2.05, Ga20 2.05, Ga29 2.05"}, "bader_charges_e": {"N17": -1.54}, "gap_eV": {"r²SCAN+rVV10": 1.77, "HSE06-D3(BJ)": 2.22}, "band_edges_from_the_vacuum_eV": {"r²SCAN+rVV10": {"highest_filled": -5.77, "lowest_empty": -4.0}, "HSE06-D3(BJ)": {"highest_filled": -5.99, "lowest_empty": -3.77}}, "dipole_e_Å": -0.3, "positions_Å": "Ga5 5.77 2.59 21.91; N17 5.77 4.01 20.56; Ga20 4.09 5.18 20.69; Ga21 7.44 5.18 20.69; Ga29 5.77 2.81 18.90"}, {"state": "N in the third atomic layer", "formula": "Ga₅₄P₅₃NH₁₂", "forms_relaxed_by_dft": 1, "bonded_neighbours_Å": {"N26": "Ga38 2.03, Ga28 2.05, Ga29 2.05, Ga14 2.06"}, "bader_charges_e": {"N26": -1.52}, "gap_eV": {"r²SCAN+rVV10": 1.78, "HSE06-D3(BJ)": 2.23}, "band_edges_from_the_vacuum_eV": {"r²SCAN+rVV10": {"highest_filled": -5.72, "lowest_empty": -3.94}, "HSE06-D3(BJ)": {"highest_filled": -5.94, "lowest_empty": -3.71}}, "dipole_e_Å": -0.26, "positions_Å": "Ga14 3.84 0.12 20.43; N26 3.84 1.30 18.74; Ga28 2.16 2.47 18.74; Ga29 5.53 2.47 18.74; Ga38 3.84 0.10 17.09"}, {"state": "N in the fourth atomic layer", "formula": "Ga₅₄P₅₃NH₁₂", "forms_relaxed_by_dft": 1, "bonded_neighbours_Å": {"N41": "Ga29 2.03, Ga53 2.04, Ga44 2.06, Ga45 2.06"}, "bader_charges_e": {"N41": -1.52}, "gap_eV": {"r²SCAN+rVV10": 1.71, "HSE06-D3(BJ)": 2.17}, "band_edges_from_the_vacuum_eV": {"r²SCAN+rVV10": {"highest_filled": -5.74, "lowest_empty": -4.03}, "HSE06-D3(BJ)": {"highest_filled": -5.97, "lowest_empty": -3.8}}, "dipole_e_Å": -0.27, "positions_Å": "Ga29 5.77 2.82 18.47; N41 5.77 4.01 16.82; Ga44 4.08 5.19 16.85; Ga45 7.45 5.19 16.85; Ga53 5.77 2.82 15.17"}, {"state": "N in the sixth atomic layer", "formula": "Ga₅₄P₅₃NH₁₂", "forms_relaxed_by_dft": 1, "bonded_neighbours_Å": {"N65": "Ga53 2.04, Ga77 2.04, Ga69 2.06, Ga68 2.06"}, "bader_charges_e": {"N65": -1.52}, "gap_eV": {"r²SCAN+rVV10": 1.76, "HSE06-D3(BJ)": 2.21}, "band_edges_from_the_vacuum_eV": {"r²SCAN+rVV10": {"highest_filled": -5.73, "lowest_empty": -3.97}, "HSE06-D3(BJ)": {"highest_filled": -5.95, "lowest_empty": -3.74}}, "dipole_e_Å": -0.27, "positions_Å": "Ga53 5.77 2.82 14.65; N65 5.77 4.00 12.99; Ga68 4.08 5.18 12.99; Ga69 7.45 5.18 12.99; Ga77 5.77 2.82 11.33"}]}, "run_times": ["r²SCAN+rVV10 relaxation in our DFT code, with the learned potential PET-MAD choosing the steps, 5 runs (120 atoms): 132 to 483 s each on 16 vCPUs (AMD EPYC, Intel Xeon).", "r²SCAN+rVV10 single point in our DFT code, with a search for lower electronic states, 5 runs (120 atoms): 141 to 529 s each on 16 vCPUs (AMD EPYC, AMD EPYC 9755, Intel Xeon).", "rev-vdW-DF2 single point in our DFT code, with a search for lower electronic states, 5 runs (120 atoms): 167 to 190 s each on 16 vCPUs (AMD EPYC 9755, Intel Xeon 6975P-C).", "RPBE single point in our DFT code, with a search for lower electronic states, 5 runs (120 atoms): 134 to 169 s each on 16 vCPUs (AMD EPYC 9755).", "HSE06-D3(BJ) single point in our DFT code, with a search for lower electronic states, 4 runs (120 atoms): 1,335 to 2,487 s each on 16 vCPUs (AMD EPYC 9755, Intel Xeon, Intel Xeon Platinum 8259CL).", "a run of our DFT code that needed more memory, 5 runs (120 atoms): 1,396 to 2,864 s each on 16 vCPUs (AMD EPYC, AMD EPYC 9755, Intel Xeon, Intel Xeon 6975P-C).", "ωB97M-V single point in our DFT code, with a search for lower electronic states, 5 runs (120 atoms): 62 to 77 s each on one H100.", "HSE06-D3(BJ) single point in our DFT code, with a search for lower electronic states (120 atoms): 26 s on one H100."]}